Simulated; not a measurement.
{"formula": "Ti3TaO8", "space_group": "P1", "property": "orbital make-up of the electronic states", "method": {"name": "r²SCAN+U (U = 1.4 eV on Ti), with Löwdin's projections of the states", "program": "our DFT code", "known_error": "In our tests on eleven compounds of Cr to Ni, VASP's U, which acts on other orbitals than our DFT code's, gave the d states 1 to 9 points more of the valence edge, in one made the lowest empty state another band's, and moved the d states' centre up by up to 0.4 eV and the anion's p down by up to 0.6 in the five where those were compared, while another choice of orbitals often changes a share by 10 to 60% of itself."}, "notes": ["Our DFT code projects the states on free atoms' orbitals, made orthogonal by Löwdin's method, and our own script averages over energy, so counts and shares are approximate.", "A shell's centre is the mean energy of the middle 80% of its filled states, over all its element's atoms, and its marks are the means around their 10% and 90% points. Its count includes its share of the bonds, so a formally empty shell has one too.", "What a shell has below the lowest energy that is counted, as in the 2s bands of N, O and F, is left out, so its count can be short.", "Energies are from the valence-band top, and states are counted down to −12 eV. A shell may have gaps between its marks, so its centre is a mean and needn't be a level. Weight in a distant band can pull a mark far out, and the centre too.", "The U lowers the filled states of the shell that it acts on and raises the empty ones, so these figures depend on its size.", "The shares of the highest filled and the lowest empty state are means over any states that are degenerate with them. Those within 0.3 eV can differ, since a flatter band nearby can outweigh that state.", "The rest of the states lies in shells that aren't named, such as most elements' outer s, or in no orbital, as between the atoms. Most metals' empty p shells aren't projected on, so their neighbours' counts and shares take in part of that weight.", "These states are calculated without spin–orbit coupling, which would split Ta 5d.", "The remaining notes are on the crystal's structure and ground state.", "The crystal's structure is within 0.1 Å of space group P2.", "r²SCAN+U can choose the wrong magnetic order, or give one to a crystal that really has none.", "A U can give moments to a compound with one d electron that really has none, as it does the metal SrVO₃, and VO₂, whose ions really pair.", "With a U, an order of the d orbitals can distort a crystal far more than it really does."], "caution": "The crystal's structure or ground state is in some doubt; see the notes after the results.", "structure": {"cell": {"a": 4.62, "b": 5.01, "c": 5.576, "alpha": 90.47, "beta": 90.28, "gamma": 90.18}, "sites": [["Ti", "1a", 0, 0, 0], ["Ti", "1a", 0.0027, 0.4872, 0.6712], ["Ti", "1a", 0.4985, 0.498, 0.155], ["Ta", "1a", 0.5053, 0.9932, 0.5007], ["O", "1a", 0.2336, 0.6601, 0.9481], ["O", "1a", 0.2402, 0.1475, 0.7196], ["O", "1a", 0.2751, 0.1636, 0.2097], ["O", "1a", 0.2889, 0.6658, 0.4364], ["O", "1a", 0.7277, 0.3238, 0.4442], ["O", "1a", 0.7365, 0.8236, 0.206], ["O", "1a", 0.7732, 0.3174, 0.9574], ["O", "1a", 0.7787, 0.8385, 0.7122]], "relaxed_in": "r²SCAN+U (U = 1.4 eV on Ti)", "starting_structure": "a guess, made by putting other elements into another crystal's structure, and relaxing or resizing it with learned potentials"}, "values": {"filled_shells": {"Ti 3d": {"electrons_per_atom": 1.9, "centre_eV": -5.05, "lower_mark_eV": -7.1, "upper_mark_eV": -0.6}, "Ta 5d": {"electrons_per_atom": 2.3, "centre_eV": -6.32, "lower_mark_eV": -7.4, "upper_mark_eV": -3.9}, "O 2p": {"electrons_per_atom": 4.9, "centre_eV": -4.93, "lower_mark_eV": -7.0, "upper_mark_eV": -3.1}}, "shares_within_0.3_eV_of_the_valence_band_top_percent": {"Ti 3d": 83, "O 2p": 11, "Ta 5d": 4, "the rest": 2}, "shares_within_0.3_eV_of_the_conduction_band_bottom_percent": {"Ti 3d": 89, "O 2p": 6, "Ta 5d": 3, "the rest": 2}, "shares_of_the_highest_filled_state_percent": {"Ti 3d": 83, "O 2p": 12, "Ta 5d": 3, "the rest": 2}, "shares_of_the_lowest_empty_state_percent": {"Ti 3d": 88, "O 2p": 6, "Ta 5d": 3, "the rest": 3}}, "ground_state": {"method": "r²SCAN+U", "program": "our DFT code", "energy_above_hull_meV_per_atom": 11, "magnetic_order": "antiferromagnetic", "kind_of_order_is_decided_in_this_method": false}, "notes_on_the_results": {"notes": ["The remaining notes are on the crystal's structure and ground state.", "The crystal's relaxation began in space group P2 with 12 atoms in the primitive cell, and didn't keep that symmetry.", "The magnetic order is undecided, since the lowest states are too close to rank with confidence.", "The gap depends on the order: in r²SCAN+U and on the same k-points, another state, with a net moment of 1.0 μB per formula unit, has a gap that is 0.16 eV narrower.", "The electrons with a U may settle in several states, and this is the lowest that a search found in this cell."]}, "run_times": {"this_property": ["Our DFT code, r²SCAN+U single point with density of states (24 atoms, 150 k-points, 640-point k-mesh for the density of states, spin-polarised): 9.5 min on 16 vCPUs (Intel Xeon)."]}}